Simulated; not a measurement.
{"material": "GaSe-type GaInSe₂ (Se–In–Ga–Se from the bottom) on GaSe-type GaInSe₂ (Se–Ga–In–Se from the bottom), parallel", "series": ["One layer on GaSe-type GaInSe₂ (Se–Ga–In–Se from the bottom), parallel, on a common lattice: the upper layer changes", "GaSe-type GaInSe₂ (Se–In–Ga–Se from the bottom) on one layer, parallel, on a common lattice: the lower layer changes", "Bilayers of one compound, of GaSe's type, in which one layer is the mirror image of the other: the compound changes"], "method": "Plane-wave PAW DFT in VASP, with static nuclei and a dipole correction, for a free-standing stack. It's relaxed in r²SCAN+rVV10 at 480 eV and 12×12 k-points, and again in each of rev-vdW-DF2, optB86b-vdW and LDA, on that method's own lattice. The lattice is the lone layer's. HSE06-D3(BJ) gives single points on the r²SCAN+rVV10 structures, at 350 eV and 6×6 k-points. Levels are generalised Kohn–Sham ones, on the mesh and the lines of symmetry, or for HSE06 on its mesh and at the main method's edges and valleys. Spin–orbit coupling is left out unless it's named, and starts with spin were tried in r²SCAN+rVV10. Each layer's type of structure is assumed, and it may never have been made in that form. The whole upper layer is shifted along the cell's long diagonal, and at each shift only its mean place in the plane is held. Each stacking keeps its symmetry, which in the hollows is threefold. Barriers and stresses are read from a Fourier series through those energies and slopes. Real bilayers switch by moving their walls, so the barrier gives no coercive field. The FFT grids are set by hand, so that compared runs share them, and VASP warns wherever one is under its accurate size.", "definitions": "In the eclipsed stacking the facing anions lie over each other, and the hollow ones are a third and two thirds of the cell's long diagonal from it. A stacking's letters are its planes' sites from the bottom, with capitals for the anions and a space between layers. Two layers are parallel if the sites run the same way from the first plane of each to its second. The binding energy is against the layers alone on the same lattice, per area of one interface, and a spacing is between the facing planes of atoms. The potential's step is the electrostatic potential in the vacuum above less that below, and so is positive where the dipole points up. An electron's vacuum level is that much higher below than above. The polarisation is the dipole per area, which is ε₀ times the step. The moved electrons are those that cross the middle of a gap as the layers are put together.", "known_errors": ["Against measurements, r²SCAN+rVV10's mean absolute error, as a share of their mean, is 16% for the steps of BN's and four dichalcogenides' parallel stacks of 2 to 6 layers (chiefly Wang et al., arXiv:2108.07659, and Cao et al., arXiv:2407.20303; 14 values, mostly too low; 18% in changes between like cases, with 13 of 16 the right way; mark met); 2.8% for a BN bilayer's steps up to 1.7 GPa (arXiv:2609.30491; 5 values, mostly too high; 13% in changes between like cases, with 10 of 10 the right way; mark met); 6% for the splittings at K between the layers of WSe₂ (2 values; 36% in changes between like cases, with 1 of 1 the right way; mark met); 7% for bilayers' shear modes (10 values, mostly too low; 29% in changes between like cases, with 4 of 4 the right way; mark met); 6% for their breathing modes (7 values, mostly too low; 48% in changes between like cases, with 5 of 5 the right way; mark met); 51% for a shear wall's width in WS₂ (Weston et al., arXiv:1911.12664, who don't define it; 1 value, too high; mark missed); 0.3% for hexagonal layers' lattice constants, against their bulk crystals' (11 values, mostly too high; 2.2% in changes between like cases, with 53 of 53 the right way; mark met); 1.6% for the distances between layers' middles, against their bulk crystals' (13 values, mostly too high; 3.4% in changes between like cases, with 67 of 67 the right way; mark met). The marks are our own, and were set beforehand.", "Barriers and binding energies weren't checked against measurements. In an early sample of these bilayers, the bridge's energy differs from the RPA's by 6% (40 cases, and 30% at worst) in r²SCAN+rVV10, and by 77% (40 cases, mostly above, and 124% at worst) in HSE06-D3(BJ). Neither the RPA nor HSE06-D3(BJ) has its own spacings, on which that energy depends steeply.", "The LDA has no long-range dispersion. Its binding energies in an early sample of bilayers differ from r²SCAN+rVV10's by 34% (144 cases, mostly below, and 50% at worst).", "In an early sample, Quantum ESPRESSO differs from VASP by 7% (47 cases, mostly below, and at worst −9.9 against +1.9 mV) in the step, and 11% (56 cases, mostly below, and 18% at worst) in the bridge's energy. Each such percentage is the sum of the differences' sizes over the sum of the values'. A later case can differ by more than the sample's worst.", "A Janus layer's own step differs between the codes through Quantum ESPRESSO's potentials, which were made for PBE. In one MoSSe layer its step is 11% under VASP's with PseudoDojo's and 5% over with SG15's, while harder potentials move VASP's by under 2%.", "Band edges and gaps weren't checked against measurements. These methods' gaps, HSE06's included, are usually under a free layer's quasiparticle gap."], "layers_from_the_bottom": [{"layer": "GaSe-type GaInSe₂ (Se–Ga–In–Se from the bottom)", "structure": "of GaSe's type", "r²SCAN+rVV10": {"own_lattice_constant_A": 3.873, "strain_percent": 0.0, "size_of_its_own_step_V": 0.255}}, {"layer": "GaSe-type GaInSe₂ (Se–In–Ga–Se from the bottom)", "structure": "of GaSe's type", "r²SCAN+rVV10": {"own_lattice_constant_A": 3.873, "strain_percent": 0.0, "size_of_its_own_step_V": 0.255}}], "symmetry": "The two hollow stackings are each other's mirror images, with the same energy and opposite dipoles. So only the first is listed, and the bridge and the eclipsed stacking have no vertical dipole.", "lattice_constant_A": {"r²SCAN+rVV10": 3.873, "rev-vdW-DF2": 3.904, "optB86b-vdW": 3.893, "LDA": 3.823}, "binding_energy_in_the_lower_hollow_meV_per_A2": {"r²SCAN+rVV10": 14.92, "LDA": 9.72}, "stackings": {"first hollow": {"sites": "AbbA BccB", "spacing_A": {"r²SCAN+rVV10": 3.196, "rev-vdW-DF2": 3.083, "optB86b-vdW": 3.089, "LDA": 2.953}, "potential's_step_mV": {"r²SCAN+rVV10": -5.4, "rev-vdW-DF2": -12.7, "optB86b-vdW": -12.0, "LDA": -16.3, "HSE06-D3(BJ)": -5.4}, "upward_force_left_on_the_upper_layer_eV_per_A_per_cell": {"HSE06-D3(BJ)": -0.098}, "electrons_moved_up_1e12_per_cm2": {"r²SCAN+rVV10": [0.31]}, "rise_of_the_mean_potential_at_the_atoms_between_the_layers_mV": {"r²SCAN+rVV10": -6.0, "rev-vdW-DF2": -13.2, "rev-vdW-DF2 with spin–orbit coupling": -13.3, "optB86b-vdW": -12.3, "LDA": -17.8, "HSE06": -5.7}, "shear_mode_of_rigid_layers_per_cm": {"r²SCAN+rVV10": 12.1, "optB86b-vdW": 12.5, "LDA": 13.3}, "breathing_mode_of_rigid_layers_per_cm": {"r²SCAN+rVV10": 23.3, "rev-vdW-DF2": 23.8, "optB86b-vdW": 23.8, "LDA": 24.7}, "gap_eV": {"r²SCAN+rVV10": 1.548, "rev-vdW-DF2": 0.957, "rev-vdW-DF2 with spin–orbit coupling": 0.934, "optB86b-vdW": 1.037, "LDA": 1.078, "HSE06": 1.929}, "valence_and_conduction_edges_against_the_vacuum_above_eV": {"r²SCAN+rVV10": [-5.747, -4.199], "rev-vdW-DF2": [-5.684, -4.727], "rev-vdW-DF2 with spin–orbit coupling": [-5.655, -4.721], "optB86b-vdW": [-5.65, -4.613], "LDA": [-5.598, -4.52], "HSE06": [-5.973, -4.043]}, "their_places": {"r²SCAN+rVV10": ["0.18 of the way from Γ to K, with 50% and 50% on the layers from the bottom", "Γ, with 50% and 50% on the layers from the bottom"], "rev-vdW-DF2 with spin–orbit coupling": ["0.19 of the way from Γ to K, with 50% and 50% on the layers from the bottom", "Γ, with 50% and 50% on the layers from the bottom"], "HSE06": ["0.18 of the way from Γ to K, with 50% and 50% on the layers from the bottom", "Γ, with 50% and 50% on the layers from the bottom"]}}, "bridge": {"sites": "midway between the hollows", "energy_over_the_first_hollow_meV_per_cell": {"r²SCAN+rVV10": 14.7, "LDA": 15.99, "HSE06-D3(BJ)": 22.54}, "spacing_A": {"r²SCAN+rVV10": 3.304, "LDA": 3.093}, "upward_force_left_on_the_upper_layer_eV_per_A_per_cell": {"HSE06-D3(BJ)": -0.093}}, "eclipsed": {"sites": "AbbA AbbA", "energy_over_the_first_hollow_meV_per_cell": {"r²SCAN+rVV10": 71.39, "LDA": 64.65, "HSE06-D3(BJ)": 116.94}, "spacing_A": {"r²SCAN+rVV10": 3.851, "rev-vdW-DF2": 3.749, "optB86b-vdW": 3.741, "LDA": 3.687}, "upward_force_left_on_the_upper_layer_eV_per_A_per_cell": {"HSE06-D3(BJ)": -0.084}}}, "sliding_between_the_hollows": {"change_in_the_step_from_the_first_to_the_second_mV": {"r²SCAN+rVV10": 10.9, "rev-vdW-DF2": 25.4, "optB86b-vdW": 24.0, "LDA": 32.6, "HSE06-D3(BJ)": 10.8}, "half_the_change_in_polarisation_pC_per_m": {"r²SCAN+rVV10": 0.048, "rev-vdW-DF2": 0.112, "optB86b-vdW": 0.106, "LDA": 0.144, "HSE06-D3(BJ)": 0.048}, "methods_agree_on_that_change's_sign": "yes", "barrier_from_the_lower_hollow_meV_per_cell": {"r²SCAN+rVV10": 14.7, "LDA": 15.99}, "barrier_from_the_lower_hollow_meV_per_A2": {"r²SCAN+rVV10": 1.132, "LDA": 1.263}, "largest_shear_stress_out_of_the_lower_hollow_MPa": {"r²SCAN+rVV10": 248.0, "LDA": 294.0}}, "lone_wall_between_opposite_domains": {"model": "These are worked out from each method's sliding curve and the layer's stiffness, by the continuum Frenkel–Kontorova model of two flat sheets that share the strain, and not from a cell with a wall in it. A shear wall runs along the slip, and a tensile one across it. The width is the slip over its steepest gradient.", "layer's_C11_and_C12_N_per_m": {"r²SCAN+rVV10": [68.9, 18.4], "rev-vdW-DF2": [59.8, 14.9], "optB86b-vdW": [60.9, 15.4], "LDA": [66.6, 17.5]}, "shear_wall's_energy_eV_per_nm": {"r²SCAN+rVV10": 0.631, "optB86b-vdW": 0.622, "LDA": 0.655}, "shear_wall's_width_nm": {"r²SCAN+rVV10": 4.17, "optB86b-vdW": 3.83, "LDA": 3.84}, "tensile_wall's_energy_eV_per_nm": {"r²SCAN+rVV10": 1.042, "optB86b-vdW": 1.018, "LDA": 1.079}, "tensile_wall's_width_nm": {"r²SCAN+rVV10": 6.89, "optB86b-vdW": 6.28, "LDA": 6.33}}, "r²SCAN+rVV10_along_the_long_diagonal": {"shift_from_the_eclipsed_stacking_A": [0.0, 1.118, 2.236, 2.795, 3.354], "energy_meV_per_cell": [71.39, 44.56, 0.0, 8.32, 14.7], "spacing_A": [3.851, 3.565, 3.196, 3.26, 3.304], "potential's_step_mV": [0.0, 0.2, -5.4, -2.7, 0.0]}, "r²SCAN+rVV10_structure_in_the_first_hollow": {"cell_A": [[3.3537, -1.9363, 0.0], [3.3537, 1.9363, 0.0], [0.0, 0.0, 28.0]], "fractional_positions": {"Se": "0.0000 0.0000 0.2615; 0.0000 0.0000 0.4429; 0.3333 0.3333 0.5571; 0.3333 0.3333 0.7385", "Ga": "0.3333 0.3333 0.3014; 0.6667 0.6667 0.6986", "In": "0.3333 0.3333 0.3947; 0.6667 0.6667 0.6053"}}, "run_times": ["r²SCAN+rVV10 relaxation in VASP, 3 runs (4 atoms): 171 to 570 s each on 8 vCPUs (AMD EPYC).", "r²SCAN+rVV10 relaxation in VASP, 4 runs (4 to 8 atoms): 434 to 669 s each on 16 vCPUs (AMD EPYC, Intel Xeon).", "r²SCAN+rVV10 relaxation in VASP, 4 runs (8 atoms): 574 to 686 s each on 32 vCPUs (AMD EPYC, Intel Xeon).", "r²SCAN+rVV10 single point and bands in VASP (8 atoms): 270 s on 32 vCPUs (AMD EPYC).", "r²SCAN+rVV10 single points in VASP (8 atoms): 1,038 s on 16 vCPUs (AMD EPYC).", "rev-vdW-DF2 relaxation in VASP, 6 runs (4 to 8 atoms): 78 to 385 s each on 8 vCPUs (AMD EPYC).", "rev-vdW-DF2 relaxation in VASP, 3 runs (8 atoms): 249 to 390 s each on 16 vCPUs (AMD EPYC, Intel Xeon).", "rev-vdW-DF2 single point and bands in VASP (8 atoms): 226 s on 16 vCPUs (AMD EPYC).", "rev-vdW-DF2 single point and bands with spin–orbit coupling in VASP (8 atoms): 601 s on 32 vCPUs (AMD EPYC).", "rev-vdW-DF2 single points in VASP (8 atoms): 998 s on 8 vCPUs (AMD EPYC).", "optB86b-vdW relaxation in VASP, 6 runs (4 to 8 atoms): 112 to 485 s each on 8 vCPUs (AMD EPYC, Intel Xeon).", "optB86b-vdW relaxation in VASP, 3 runs (8 atoms): 227 to 484 s each on 16 vCPUs (AMD EPYC, Intel Xeon).", "optB86b-vdW single point and bands in VASP (8 atoms): 135 s on 16 vCPUs (Intel Xeon).", "optB86b-vdW single points in VASP (8 atoms): 712 s on 8 vCPUs (AMD EPYC).", "LDA relaxation in VASP, 6 runs (4 to 8 atoms): 41 to 458 s each on 8 vCPUs (AMD EPYC, Intel Xeon).", "LDA relaxation in VASP, 3 runs (8 atoms): 424 to 532 s each on 16 vCPUs (AMD EPYC).", "LDA single point and bands in VASP (8 atoms): 154 s on 16 vCPUs (AMD EPYC).", "LDA single points in VASP (8 atoms): 629 s on 8 vCPUs (AMD EPYC).", "HSE06-D3(BJ) single point in VASP, 3 runs (8 atoms): 508 to 857 s each on 32 vCPUs (AMD EPYC).", "r²SCAN+rVV10 single points with spin in VASP (8 atoms): 762 s on 16 vCPUs (AMD EPYC).", "r²SCAN+rVV10 single points of the layers, together and alone, in VASP (8 atoms): 715 s on 16 vCPUs (AMD EPYC)."]}